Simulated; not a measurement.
{"film": "amorphous In–Zn oxide (In:Zn = 1:1)", "defect": "an oxygen vacancy", "method": "Plane-wave PAW DFT in VASP 6.6.1, with the potentials In_d, Ga_d_GW, Zn, O and H, at 450 eV, in a periodic amorphous cell of about 72 metal atoms, made self-consistent at the one k-point (¼, ¼, ¼). Each run begins with a rough one in PBEsol, which in a charged cell gives a BRMIX warning, as it starts from neutral atoms. Every run is a single point at a structure that r²SCAN relaxed in our DFT code, in a cell that a learned potential had quenched. A defect's structure is a minimum from a search about one site. It needn't be the lowest there, nor its charge the stable one. The cell has one defect for about 100 O, and a uniform background cancels any charge. Its O are matched to the perfect film's by the least movement, which also names any vacant site, and a distance from the defect is from the nearest of that site and its H. r²SCAN and LAK are meta-GGAs, and HSE06 is a screened hybrid. A hyperfine coupling, as ESR or ENDOR sees it, is between the cell's one unpaired electron and a nucleus, with the atoms at rest, scalar relativity and no spin–orbit coupling. It has an isotropic (Fermi contact) part and a dipolar one, and its principal values include both. The core's polarisation is included for O, and left out for the metals. The nuclear g-factors are 5.586 for ¹H, −0.758 for ¹⁷O, 1.231 for ¹¹⁵In, 1.344 for ⁶⁹Ga and 0.350 for ⁶⁷Zn, from PySCF's table. An atom's spin is that within its own sphere, so the atoms' spins add up to less than one, and H's small sphere holds only about 37% of a neutral H atom's. The spread is the share of the atoms over which the spin lies, by the participation ratio of their spins' sizes. The pattern's standard deviation is that in field of all the ESR lines together, resolved splittings included, from the couplings of all the cell's In, Ga and H, taken as those isotopes, over all directions, at a g of 2 and in a much greater field. It isn't one line's width, and where one nucleus gives most of it, ESR may see separate lines. In, Ga and Zn count as bonded to O within 2.65, 2.35 and 2.5 Å, and to H within 2.45, 2.2 and 2.25, and H to O within 1.3.", "film's_making": "The film is modelled by 7 cubic, periodic and stoichiometric cells of 162 atoms, with no surface and no hydrogen of their own. A learned potential cooled each from a melt, at 10 K/ps from 1,900 to 700 K, at no pressure. 5 more of this film's cells were dropped for beginning to crystallise. r²SCAN relaxed the cells to zero pressure, though a cube keeps a shear stress of about 1 GPa, and aged them: it put a vacancy (neutral, and +2) or a proton at each O, or a hydride beside each metal atom, relaxed, undid that and relaxed again, and kept any form that was over 0.04 eV lower with no O–O or metal–metal bond. A wider search can still find lower ones. A sputtered or ALD film isn't made so, and its structure may differ.", "known_errors": "Such a form is almost never the stable one, and many sites have none. Of about 2,100, 99% lay over the mean of the two neighbouring charges in HSE06, and a neutral H atom by 1.7 to 3.2 eV. In eight small radicals in r²SCAN, each element's largest principal values were on average within 3% of those of PySCF with all electrons. In another, whose spin lies in a p orbital of O, r²SCAN's isotropic part there was 50% too large, and HSE06's 4%. At a Zn with spin in its d shell, the core's term that is left out can exceed the isotropic coupling. In six defects' cells in r²SCAN, four k-points moved the largest isotropic coupling by at most 3%, though in three the gap closed, so a larger cell, which wasn't tried, might not hold the electron so. LAK's and HSE06's values are at r²SCAN's structure, and would differ at their own. No second code has repeated a film.", "lab_check": "Against the largest principal values at ten nuclei, of interstitial Zn in ZnSe, H in CaF₂, muonium in MgO and the radicals ZnH, GaO and InO, HSE06's median miss was 5%, with eight within 30%, which passes our bars of 15% and three quarters. r²SCAN's was 5%, and LAK's 6%. But the only Ga and In among them, in GaO and InO, were 46 and 68% too small in HSE06, 30 and 44% in r²SCAN, and 10 and 12% in LAK. We found no measured coupling of a vacancy, or in a film.", "series": "Hyperfine couplings: oxygen vacancies in amorphous In–Zn oxide (In:Zn = 1:1)", "cell": {"name": "cell 6, site 148", "atoms_with_no_defect": "In36 Zn36 O90", "side_Å": 12.78, "film's_density_g/cm³": 6.32}, "charge": "+1", "metals_about_the_vacant_site_in_the_perfect_film": "In2Zn2", "atoms_within_4_Å_of_the_defect_or_described_below,_by_their_numbers_in_this_cell,_xyz_in_Å": "the vacant site: 0.00 0.00 0.00; Zn 40: -1.58 0.71 -0.82; In 5: 1.50 1.33 -0.12; In 32: 0.28 -1.75 -1.18; Zn 43: -0.08 -0.87 2.16; O 98: 1.20 0.72 1.91; O 105: -0.20 -2.32 0.89; O 80: 2.41 -1.27 -1.05; O 107: -2.91 -0.20 0.24; O 85: -1.63 2.47 0.35; Zn 39: -2.20 -2.08 0.55; O 130: -1.87 -2.12 -1.43; O 114: -1.51 0.34 2.87; O 73: 1.52 2.01 -2.12; O 156: -1.59 1.34 -2.58; O 78: 0.47 -1.01 -3.13; Zn 69: -0.07 1.67 3.16; O 153: 1.35 3.37 0.37; In 3: -2.96 1.36 1.64; In 9: 0.39 1.08 -3.63; O 133: 3.60 1.37 -0.50; In 35: -4.91 -1.15 1.08", "about_this_form": ["In r²SCAN this form's highest filled level lies over the conduction edge or within 0.6 eV of it, so in a larger cell the band may take its electrons."], "electrons": "one more than O²⁻, OH⁻, H⁻ and H₂ need", "energy_over_the_mean_of_the_two_neighbouring_charges'_forms_in_HSE06_in_dft,_which_is_positive_if_this_form_is_never_the_stable_one_eV": 0.3, "spin's_spread": {"r²SCAN": 0.11, "LAK": 0.098, "HSE06": 0.087}, "atom_with_the_most_spin_in_its_sphere": {"r²SCAN": "In 5", "LAK": "In 5", "HSE06": "In 5"}, "nuclei,_which_are_any_H_and_the_atoms_with_the_most_spin_or_contact_density": [{"nucleus": "¹¹⁵In of atom 5", "neighbours": "O at 2.10, 2.12, 2.13 and 2.14 Å; nearest metal Zn at 3.22 Å", "from_the_defect_Å": 2.0, "in_the_perfect_film": "O at 2.07, 2.10, 2.11, 2.13 and 2.24 Å; nearest metal In at 3.07 Å", "moved_from_there_Å": 0.08, "spin_in_s,_p_and_d": {"r²SCAN": "0.037 0.031 0.010", "LAK": "0.039 0.036 0.010", "HSE06": "0.045 0.034 0.011"}, "isotropic_coupling_MHz": {"r²SCAN": 1113, "LAK": 1072, "HSE06": 1242}, "principal_values_MHz": {"r²SCAN": [1075, 1078, 1186], "LAK": [1029, 1030, 1155], "HSE06": [1200, 1201, 1325]}}, {"nucleus": "⁶⁷Zn of atom 40", "neighbours": "O at 1.86, 1.93 and 2.12 Å; nearest metal In at 2.89 Å", "from_the_defect_Å": 1.92, "in_the_perfect_film": "O at 1.87, 1.95, 1.97 and 2.19 Å; nearest metal In at 2.86 Å", "moved_from_there_Å": 0.06, "spin_in_s,_p_and_d": {"r²SCAN": "0.025 0.032 0.012", "LAK": "0.025 0.036 0.013", "HSE06": "0.027 0.034 0.011"}, "isotropic_coupling_MHz": {"r²SCAN": 112, "LAK": 109, "HSE06": 117}, "principal_values_MHz": {"r²SCAN": [103, 107, 124], "LAK": [99, 104, 124], "HSE06": [108, 112, 131]}}, {"nucleus": "¹⁷O of atom 73", "neighbours_(and_how_many_O_each_metal_has)": "In at 2.10 Å (6 O), In at 2.12 Å (4 O), In at 2.18 Å (6 O)", "from_the_defect_Å": 3.3, "in_the_perfect_film": "In at 2.10 Å (6 O), In at 2.13 Å (5 O), In at 2.16 Å (6 O)", "moved_from_there_Å": 0.06, "spin_in_s,_p_and_d": {"r²SCAN": "0.004 0.049 0.000", "LAK": "0.004 0.053 0.000", "HSE06": "0.004 0.051 0.000"}, "isotropic_coupling_MHz": {"r²SCAN": -33.5, "LAK": -35.5, "HSE06": -35.9}, "principal_values_MHz": {"r²SCAN": [-24.1, -24.4, -52.0], "LAK": [-26.1, -26.2, -54.3], "HSE06": [-25.8, -26.0, -56.0]}}, {"nucleus": "¹⁷O of atom 98", "neighbours_(and_how_many_O_each_metal_has)": "Zn at 2.02 Å (4 O), Zn at 2.02 Å (4 O), Zn at 2.06 Å (4 O), In at 2.14 Å (4 O)", "from_the_defect_Å": 2.36, "in_the_perfect_film": "Zn at 1.96 Å (4 O), Zn at 2.02 Å (4 O), In at 2.24 Å (5 O), In at 2.26 Å (6 O)", "moved_from_there_Å": 0.62, "spin_in_s,_p_and_d": {"r²SCAN": "0.006 0.042 0.000", "LAK": "0.006 0.047 0.000", "HSE06": "0.007 0.043 0.000"}, "isotropic_coupling_MHz": {"r²SCAN": -53.5, "LAK": -54.9, "HSE06": -58.8}, "principal_values_MHz": {"r²SCAN": [-45.4, -45.5, -69.5], "LAK": [-46.6, -46.8, -71.3], "HSE06": [-50.3, -50.3, -76.0]}}, {"nucleus": "¹¹⁵In of atom 32", "neighbours": "O at 2.09, 2.12, 2.19, 2.19 and 2.20 Å; nearest metal Zn at 3.04 Å", "from_the_defect_Å": 2.13, "in_the_perfect_film": "O at 2.11, 2.12, 2.14, 2.21, 2.22 and 2.29 Å; nearest metal Zn at 3.04 Å", "moved_from_there_Å": 0.06, "spin_in_s,_p_and_d": {"r²SCAN": "0.013 0.015 0.010", "LAK": "0.012 0.017 0.010", "HSE06": "0.017 0.018 0.010"}, "isotropic_coupling_MHz": {"r²SCAN": 392, "LAK": 330, "HSE06": 457}, "principal_values_MHz": {"r²SCAN": [367, 370, 439], "LAK": [302, 304, 385], "HSE06": [428, 431, 513]}}, {"nucleus": "¹¹⁵In of atom 35", "neighbours": "O at 2.11, 2.16, 2.19, 2.20, 2.26 and 2.37 Å; nearest metal Zn at 2.92 Å", "from_the_defect_Å": 5.16, "in_the_perfect_film": "O at 2.12, 2.16, 2.19, 2.23, 2.24 and 2.27 Å; nearest metal Zn at 2.93 Å", "moved_from_there_Å": 0.02, "spin_in_s,_p_and_d": {"r²SCAN": "0.003 0.001 0.000", "LAK": "0.003 0.001 0.000", "HSE06": "0.003 0.001 0.000"}, "isotropic_coupling_MHz": {"r²SCAN": 98, "LAK": 73, "HSE06": 80}, "principal_values_MHz": {"r²SCAN": [96, 96, 100], "LAK": [71, 71, 76], "HSE06": [79, 79, 83]}}], "ESR_pattern's_standard_deviation_mT": {"whole": {"r²SCAN": 123.0, "LAK": 116.3, "HSE06": 137.1}, "without_the_nucleus_that_adds_most": {"r²SCAN": 45.5, "LAK": 37.3, "HSE06": 50.1}}, "run_times": ["r²SCAN single point with spin, and hyperfine couplings, in VASP (161 atoms): 1,877 s on 16 vCPUs (Intel Xeon).", "LAK single point with spin, and hyperfine couplings, in VASP (161 atoms): 2,856 s on 16 vCPUs (Intel Xeon).", "HSE06 single point with spin, and hyperfine couplings, in VASP (161 atoms): 4,147 s on 32 vCPUs (AMD EPYC)."]}